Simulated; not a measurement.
{"formula": "YRuF6", "space_group": "C2/m", "property": "band gap", "method": {"name": "HSE06, without phonons or spin–orbit coupling", "program": "dft", "known_error": "In our one test on a magnet of a 4d or 5d metal HSE06's gap was about 2 eV wider than the measured one, and in 44 magnetic insulators of 3d metals it missed by 0.7 eV on average."}, "notes": ["Whether the gap is direct is judged in the zone of the magnetic cell, which is 4 times as large as the crystal's primitive cell and folds its bands.", "Excitations within a partly filled d shell can absorb light far below this gap.", "An atomic sphere holds only a third to three quarters of a 4d or 5d ion's spin.", "The remaining notes are on the crystal's structure and ground state.", "r²SCAN can choose the wrong magnetic order, or give one to a crystal that really has none."], "caution": "The crystal's structure or ground state is in some doubt; see the notes after the results.", "structure": {"cell": {"a": 9.781, "b": 5.869, "c": 5.658, "beta": 124.69}, "sites": [["Y", "2a", 0, 0, 0], ["Ru", "2d", 0, 0.5, 0.5], ["F", "4i", 0.2587, 0, 0.1564], ["F", "8j", 0.0505, 0.2619, 0.314]], "relaxed_in": "r²SCAN", "starting_structure": "a calculated one from the Alexandria database"}, "values": {"band_gap_eV": 2.64, "gap_type": "direct", "least_direct_gap_eV": 2.64, "sizes_of_the_largest_moments_within_atomic_spheres_μB": {"Ru": 0.65}}, "ground_state": {"method": "r²SCAN", "program": "dft", "energy_above_hull_meV_per_atom": 84, "band_gap_eV": 0.77, "magnetic_order": "antiferromagnetic", "kind_of_order_is_decided_in_this_method": false}, "notes_on_the_results": {"notes": ["The remaining notes are on the crystal's structure and ground state.", "The crystal's relaxation began in space group Fm-3m with 8 atoms in the primitive cell, and didn't keep that symmetry.", "The magnetic order is undecided, since the lowest states are too close to rank with confidence.", "The gap depends on the order: in r²SCAN and on the same k-points, another state, with a net moment of 1.0 μB per formula unit, has a gap that is 0.08 eV narrower.", "The ground state leaves out spin–orbit coupling, which is strong on Ru, and can change or remove the moments, and with them the order and any gap."]}, "run_times": {"this_property": ["HSE06 single point with band energies (32 atoms, 16 k-points, bands at 5 k-points, spin-polarised): 2.5 min on 16 vCPUs (AMD EPYC)."]}}